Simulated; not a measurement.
{"material": "amorphous SiO₂/largely crystalline HfO₂ with an oxide layer of Ge", "family": "dipole layers between amorphous silica and largely crystalline hafnia", "design": {"dopant": "Ge", "codopant": null, "share": 50}, "added_cations_1e14_per_cm2": {"Ge": 7.26}, "method": "Learned potentials made this structure. NEP89 quenched the two films, and PET-MAD relaxed them, and then, with every mass set to 25 u, melted the middle of the stack at 5000 K, held it at 3200 K for 4.5 ps, cooled it to 1400 K in 9 ps and then to 100 K, and relaxed it. r²SCAN at 500 eV (PAW, Γ point, dipole correction) then relaxed it for up to 12 steps, towards 0.12 eV/Å. Atoms tagged 0 stayed where the potentials put them, and those tagged 2 moved as one body. The undoped stacks' and crystalline oxides' values were calculated beforehand in the DFT code, with the same PAW files. A threshold shift is the vacuum step of a blank, which is the same stack with a layer of HfO₂, less this stack's.", "check_against_measurements": "This method missed its check: for six elements, differences between mean shifts were 0.32 V off, where 0.25 was allowed and predicting no change gives 0.44. That supports a large change's direction, and not its size. The other quantities are unchecked. No measured shift was compared for Ge.", "limits": "There is no silicon channel, gate metal or fixed charge, and the layer was put at the interface by hand. The potentials have no explicit long-range electrostatics. PET-MAD's energies favour large dipoles more than r²SCAN's do, so it probably exaggerates differences between layers. The slab's free faces can set its gap. The melt's height is fixed by an assumed volume for each oxide, which the added thickness mostly repeats.", "note": "This is one small glass. Its step scatters from glass to glass by 0.6 to 1.2 V, depending on the layer, so only the mean of many is a prediction. A state's shares are as the DFT code divides it among the atoms, and another division would give other shares.", "zero_of_the_shifts": "The blank only adds HfO₂ to HfO₂, which should shift nothing, yet its vacuum step lies 0.26 ± 0.05 V from that of the stack with no layer, for an unknown cause. So the zero of these shifts is unsure by about that much, and those from the blank were mostly more negative than the measured ones.", "threshold_shift_of_all_cells_V": {"mean": 0.011, "standard_error": 0.078, "cells": 122, "mean_from_the_stack_with_no_layer": 0.277}, "r2SCAN": {"vacuum_step_hafnia_less_silica_eV": -1.572, "slab_gap_eV": 4.064, "highest_filled_state_shares": {"O": 0.95, "Si": 0.05, "Hf": 0.0, "Ge": 0.0}, "lowest_empty_state_shares": {"O": 0.45, "Si": 0.0, "Hf": 0.53, "Ge": 0.01}, "threshold_shift_V": 0.155, "largest_force_left_eV_per_angstrom": 0.08, "dopants": {"Ge": {"effective_coordination_number": 4.16, "oxygen_bond_angstrom": 1.776, "share_of_its_oxygens_on_Si": 0.17, "share_of_its_oxygens_on_Hf": 0.77}}, "Si_O_Si_bridges": 44, "oxygens_on_one_Si": 8, "O_O_bonds": 0}, "structure_from_the_learned_potentials": {"cell_angstrom": [10.5, 10.5, 29.0], "elements": "O O O O O O Si O O O O O Si Si O O Si O O Si O O Si Si O O O Si O Si Si O O O O O Si O O O Si O O Si Si Si O Si Si Si Si Si O O Si Si O O O O O Si O O Si O O O O O O O Hf O Hf Hf O Hf Hf Hf O Hf O O O O O O O Hf Hf O Hf Hf O O O O Hf O O O Hf O O O O Hf O O O O O Hf O O O Hf Hf Hf O Hf O O O Hf Hf O O O O O O O O O O Hf Hf O O O Hf O O O O O O O O O O Ge O Ge Ge O O O Ge Ge O Ge O Ge Ge O", "tags": "110111010000111101000011111101010110011010100010111110011111100110000001211121212222122121212111212211212112111221112111122221221122122221211122111111111111111111111111", "positions_angstrom": [[8.244, 5.287, 9.687], [0.54, 9.864, 11.112], [5.738, 10.232, 6.217], [9.881, 0.722, 16.039], [7.113, 5.932, 12.071], [4.448, 1.71, 10.166], [6.43, 6.566, 7.446], [0.839, 4.444, 11.623], [1.25, 0.537, 7.33], [0.655, 1.933, 5.21], [3.642, 8.702, 6.655], [6.142, 5.999, 8.967], [5.868, 4.922, 11.886], [4.592, 5.87, 9.566], [10.062, 1.286, 9.001], [8.132, 10.498, 14.286], [0.728, 7.141, 7.846], [2.116, 2.25, 9.406], [9.621, 7.134, 5.3], [8.644, 1.46, 8.185], [10.139, 5.967, 7.604], [3.02, 0.403, 5.537], [3.434, 2.986, 10.051], [7.749, 0.557, 12.814], [5.542, 9.799, 9.968], [8.877, 3.702, 11.488], [7.375, 7.866, 10.414], [9.852, 4.889, 12.084], [0.461, 9.756, 5.105], [9.601, 10.171, 14.855], [0.999, 1.764, 8.367], [3.866, 4.388, 9.235], [2.16, 6.698, 7.194], [1.132, 7.765, 9.399], [6.559, 1.644, 12.894], [4.944, 6.432, 6.731], [1.363, 0.512, 5.714], [7.88, 2.594, 9.1], [7.21, 9.819, 11.989], [7.773, 0.113, 7.958], [4.219, 0.179, 9.659], [8.379, 9.39, 5.788], [9.78, 4.917, 13.685], [7.14, 9.61, 6.845], [4.124, 10.233, 6.595], [3.674, 7.267, 7.366], [0.235, 10.357, 13.693], [10.28, 2.947, 6.195], [8.059, 6.46, 10.845], [6.293, 8.906, 11.086], [1.693, 8.829, 10.555], [7.864, 3.772, 10.209], [1.809, 9.48, 16.047], [0.056, 8.493, 7.251], [9.87, 8.713, 5.798], [0.152, 0.518, 12.2], [6.682, 6.499, 18.361], [5.158, 8.262, 12.055], [5.48, 4.257, 13.283], [9.543, 6.406, 11.511], [1.1, 1.831, 12.216], [9.252, 5.818, 6.248], [8.962, 2.128, 6.733], [6.339, 3.795, 10.8], [1.728, 3.324, 12.393], [9.746, 4.379, 5.604], [3.961, 7.389, 8.961], [6.796, 8.162, 7.509], [7.65, 5.815, 6.653], [4.055, 0.388, 8.088], [0.745, 3.134, 7.51], [2.89, 9.861, 10.106], [5.202, 6.563, 22.365], [8.409, 3.56, 18.69], [7.882, 4.012, 16.706], [7.286, 8.078, 19.741], [5.201, 2.679, 23.838], [6.919, 2.471, 19.711], [3.451, 3.975, 23.468], [3.934, 3.757, 16.474], [1.702, 2.68, 23.841], [6.953, 9.226, 23.466], [10.452, 0.196, 22.08], [6.951, 2.725, 21.884], [8.464, 8.121, 17.93], [5.204, 7.931, 23.836], [5.201, 10.372, 23.89], [3.846, 2.414, 17.971], [3.45, 2.724, 21.884], [0.564, 2.115, 16.611], [3.452, 9.226, 23.466], [6.552, 1.212, 18.193], [6.949, 3.975, 23.468], [10.409, 0.058, 19.81], [5.2, 1.474, 20.338], [1.964, 6.664, 19.757], [3.452, 0.197, 22.077], [0.091, 5.175, 19.001], [8.7, 6.562, 22.366], [10.455, 7.976, 21.88], [5.658, 9.12, 19.048], [5.785, 4.099, 19.955], [10.452, 9.223, 23.467], [1.287, 6.817, 14.854], [3.453, 5.448, 22.079], [4.634, 2.413, 15.076], [1.837, 4.298, 16.933], [1.701, 6.561, 22.364], [0.514, 7.124, 17.362], [0.117, 1.738, 18.506], [4.111, 5.598, 15.613], [8.702, 7.93, 23.837], [8.701, 10.372, 23.895], [10.22, 3.29, 19.768], [4.681, 5.802, 11.177], [3.74, 7.753, 17.5], [10.453, 2.723, 21.886], [0.666, 4.975, 15.057], [3.326, 1.961, 19.754], [3.532, 8.261, 19.363], [1.851, 3.586, 19.684], [5.203, 1.312, 22.366], [3.453, 7.975, 21.882], [1.701, 5.121, 23.891], [5.201, 5.121, 23.893], [10.372, 7.358, 19.22], [1.702, 1.312, 22.368], [8.703, 2.681, 23.841], [4.81, 10.306, 16.464], [6.166, 7.723, 15.891], [8.698, 5.121, 23.894], [6.95, 5.448, 22.079], [1.586, 1.116, 20.375], [6.955, 7.976, 21.881], [1.701, 7.93, 23.835], [6.954, 0.2, 22.078], [1.703, 10.371, 23.894], [3.272, 0.099, 15.282], [10.451, 3.975, 23.47], [3.456, 10.38, 13.287], [4.997, 6.81, 20.112], [8.831, 1.627, 20.313], [8.704, 1.313, 22.369], [10.449, 5.448, 22.08], [7.368, 3.022, 15.141], [9.687, 8.65, 15.408], [3.809, 8.278, 14.608], [3.573, 10.409, 18.987], [3.14, 3.363, 11.603], [5.887, 4.286, 17.278], [9.109, 1.01, 12.047], [2.35, 8.053, 11.867], [8.877, 9.327, 19.992], [3.67, 8.7, 12.85], [9.926, 3.665, 16.159], [5.381, 5.372, 18.883], [6.015, 2.791, 14.086], [3.714, 5.128, 18.302], [2.29, 1.742, 15.826], [8.336, 5.835, 16.135], [7.491, 7.146, 16.852], [0.785, 8.085, 15.926], [1.82, 3.794, 13.959], [4.444, 7.256, 15.91], [1.083, 9.047, 19.335], [5.195, 0.107, 18.127], [1.932, 5.083, 18.681], [8.704, 6.669, 20.269]]}, "structure_after_r2SCAN": {"cell_angstrom": [10.5, 10.5, 29.0], "elements": "O O O O O O Si O O O O O Si Si O O Si O O Si O O Si Si O O O Si O Si Si O O O O O Si O O O Si O O Si Si Si O Si Si Si Si Si O O Si Si O O O O O Si O O Si O O O O O O O Hf O Hf Hf O Hf Hf Hf O Hf O O O O O O O Hf Hf O Hf Hf O O O O Hf O O O Hf O O O O Hf O O O O O Hf O O O Hf Hf Hf O Hf O O O Hf Hf O O O O O O O O O O Hf Hf O O O Hf O O O O O O O O O O Ge O Ge Ge O O O Ge Ge O Ge O Ge Ge O", "tags": "110111010000111101000011111101010110011010100010111110011111100110000001211121212222122121212111212211212112111221112111122221221122122221211122111111111111111111111111", "positions_angstrom": [[8.271, 5.222, 9.645], [0.66, 9.771, 11.084], [5.738, 10.232, 6.217], [10.002, 0.5, 15.972], [7.161, 5.905, 12.02], [4.487, 1.674, 10.157], [6.43, 6.566, 7.446], [0.884, 4.273, 11.6], [1.25, 0.537, 7.33], [0.655, 1.933, 5.21], [3.642, 8.702, 6.655], [6.142, 5.999, 8.967], [5.914, 4.89, 11.869], [4.601, 5.86, 9.575], [10.064, 1.295, 9.002], [8.248, 10.315, 14.175], [0.728, 7.141, 7.846], [2.138, 2.237, 9.397], [9.621, 7.134, 5.3], [8.644, 1.46, 8.185], [10.139, 5.967, 7.604], [3.02, 0.403, 5.537], [3.476, 2.954, 10.035], [7.922, 0.462, 12.717], [5.632, 9.769, 9.897], [8.886, 3.636, 11.466], [7.505, 7.798, 10.318], [9.916, 4.775, 12.057], [0.461, 9.756, 5.105], [9.706, 9.974, 14.774], [0.999, 1.764, 8.367], [3.891, 4.372, 9.234], [2.16, 6.698, 7.194], [1.161, 7.724, 9.384], [6.722, 1.539, 12.745], [4.944, 6.432, 6.731], [1.363, 0.512, 5.714], [7.856, 2.553, 9.096], [7.433, 9.778, 11.791], [7.773, 0.113, 7.958], [4.289, 0.142, 9.643], [8.379, 9.39, 5.788], [9.881, 4.801, 13.659], [7.14, 9.61, 6.845], [4.124, 10.233, 6.595], [3.674, 7.267, 7.366], [0.373, 10.18, 13.651], [10.28, 2.947, 6.195], [8.139, 6.393, 10.805], [6.439, 8.864, 10.974], [1.803, 8.741, 10.524], [7.872, 3.728, 10.192], [1.958, 9.26, 15.998], [0.056, 8.493, 7.251], [9.87, 8.713, 5.798], [0.319, 0.407, 12.191], [6.874, 6.1, 18.238], [5.345, 8.213, 11.979], [5.633, 4.172, 13.27], [9.62, 6.289, 11.476], [1.306, 1.684, 12.238], [9.252, 5.818, 6.248], [8.962, 2.128, 6.733], [6.348, 3.773, 10.765], [1.827, 3.215, 12.391], [9.746, 4.379, 5.604], [3.961, 7.389, 8.961], [6.796, 8.162, 7.509], [7.65, 5.815, 6.653], [4.055, 0.388, 8.088], [0.745, 3.134, 7.51], [2.994, 9.79, 10.11], [5.406, 6.115, 22.241], [8.583, 3.175, 18.597], [8.043, 3.701, 16.616], [7.486, 7.665, 19.622], [5.405, 2.231, 23.714], [7.12, 2.053, 19.597], [3.655, 3.527, 23.344], [4.032, 3.409, 16.351], [1.906, 2.232, 23.716], [7.157, 8.778, 23.342], [10.656, -0.252, 21.956], [7.156, 2.277, 21.76], [8.588, 7.781, 17.802], [5.408, 7.483, 23.712], [5.405, 9.923, 23.766], [4.049, 2.073, 17.869], [3.654, 2.276, 21.759], [0.741, 1.87, 16.492], [3.656, 8.778, 23.342], [6.766, 0.8, 18.077], [7.153, 3.527, 23.344], [10.633, -0.325, 19.654], [5.404, 1.042, 20.218], [2.146, 6.27, 19.675], [3.656, -0.251, 21.952], [0.267, 4.806, 18.898], [8.904, 6.113, 22.242], [10.659, 7.528, 21.755], [5.845, 8.71, 18.94], [5.964, 3.671, 19.807], [10.656, 8.775, 23.343], [1.42, 6.644, 14.722], [3.657, 5.0, 21.955], [4.811, 2.158, 14.924], [1.96, 3.964, 16.881], [1.905, 6.113, 22.24], [0.636, 6.823, 17.212], [0.351, 1.415, 18.384], [4.165, 5.272, 15.507], [8.906, 7.482, 23.713], [8.905, 9.924, 23.771], [10.403, 2.917, 19.67], [4.704, 5.771, 11.192], [3.888, 7.404, 17.386], [10.657, 2.275, 21.762], [0.728, 4.831, 15.057], [3.534, 1.565, 19.628], [3.721, 7.882, 19.247], [2.038, 3.205, 19.624], [5.407, 0.864, 22.241], [3.657, 7.526, 21.757], [1.905, 4.673, 23.767], [5.405, 4.673, 23.768], [10.548, 6.99, 19.111], [1.906, 0.863, 22.244], [8.907, 2.233, 23.717], [4.992, 9.968, 16.352], [6.282, 7.34, 15.764], [8.902, 4.673, 23.77], [7.154, 4.999, 21.954], [1.796, 0.695, 20.25], [7.159, 7.528, 21.756], [1.905, 7.482, 23.711], [7.158, -0.249, 21.954], [1.907, 9.923, 23.769], [3.444, -0.152, 15.212], [10.655, 3.527, 23.346], [3.583, 10.168, 13.234], [5.194, 6.392, 19.989], [9.037, 1.195, 20.183], [8.908, 0.865, 22.245], [10.653, 5.0, 21.956], [7.543, 2.797, 15.001], [9.816, 8.452, 15.321], [3.954, 7.995, 14.493], [3.775, 10.027, 18.862], [3.228, 3.332, 11.596], [6.028, 3.948, 17.13], [9.307, 0.976, 12.053], [2.486, 7.897, 11.777], [9.157, 8.86, 19.858], [3.818, 8.504, 12.76], [10.059, 3.386, 16.077], [5.561, 4.965, 18.744], [6.168, 2.647, 13.961], [3.878, 4.759, 18.197], [2.501, 1.523, 15.74], [8.516, 5.518, 16.036], [7.616, 6.809, 16.727], [0.919, 7.878, 15.826], [1.89, 3.661, 13.964], [4.548, 6.922, 15.778], [1.307, 8.652, 19.213], [5.405, -0.299, 18.015], [2.117, 4.699, 18.621], [8.883, 6.244, 20.145]]}, "run_times": ["melt and quench of 2 cells with the learned potential PET-MAD, 64 runs (168 atoms): 2,081 to 5,471 s each on 4 vCPUs (AMD EPYC, Intel Xeon).", "r²SCAN relaxation, 127 runs (168 atoms): 105 to 749 s each on 16 vCPUs (AMD EPYC, Intel Xeon).", "HSE06 single point, 4 runs (168 atoms): 431 to 1,491 s each on 16 vCPUs (AMD EPYC, Intel Xeon)."]}